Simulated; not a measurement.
{"formula": "CaMgB14", "space_group": "Imma", "property": "band gap", "method": {"name": "HSE06, without phonons or spin–orbit coupling, but for the values that name the coupling", "program": "dft", "known_error": "In our tests on 150 semiconductors to which it gave 1 to 4 eV, HSE06 missed the measured gap by 0.3 eV on average, and was up to about 1 eV too narrow in ionic ones."}, "notes": ["HSE06's band edges were sought on its k-mesh, at points where the ground state's bands lie at or near their edges, and where its own levels pointed to a narrower gap. So a place that symmetry doesn't fix is usually taken from those bands, and is only rough.", "Coordinates of k are in the reciprocal axes of the conventional cell."], "values": {"band_gap_eV": 1.77, "gap_type": "indirect", "valence_top_at": "near k = (0.13, 0.5, 0.5)", "conduction_bottom_at": "zone-boundary point k = (0.5, 0, 0.5)", "least_direct_gap_eV": 2.11, "least_direct_gap_at": "zone-boundary point k = (0.5, 0, 0.5)", "band_gap_with_spin_orbit_eV": 1.77}, "structure": {"cell": {"a": 5.929, "b": 10.632, "c": 8.256}, "sites": [["Ca", "4e", 0, 0.25, 0.6395], ["Mg", "4c", 0.25, 0.25, 0.25], ["B", "8h", 0, 0.0829, 0.1716], ["B", "8h", 0, 0.1374, 0.3763], ["B", "8h", 0, 0.1654, 0.973], ["B", "16j", 0.158, 0.0599, 0.8392], ["B", "16j", 0.2482, 0.0772, 0.0455]], "relaxed_in": "r²SCAN", "starting_structure": "a calculated one from the Alexandria database"}, "ground_state": {"method": "r²SCAN", "program": "dft", "energy_above_hull_meV_per_atom": 22, "band_gap_eV": 1.29, "magnetic_order": "none"}, "notes_on_the_results": {"notes": ["Spin–orbit coupling doesn't change the gap in r²SCAN on this structure, and so is taken not to change HSE06's."]}, "run_times": {"this_property": ["HSE06 single point with band energies (32 atoms, 75 k-points, bands at 8 k-points): 48 s on 16 vCPUs (AMD EPYC).", "r²SCAN+SOC single point with band energies (32 atoms, 45 k-points, with a search for the band edges over many further k-points): 16 s on 16 vCPUs (AMD EPYC).", "Together these used 17 vCPU-minutes.", "Of these, the runs added for a study of the band edges with spin–orbit coupling (methods run: r²SCAN+SOC) used 4.3 vCPU-minutes.", "A calculation may also rest on runs that weren't added for it."]}}